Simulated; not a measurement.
{"formula": "Ba2YCu3O7", "space_group": "Pmmm", "property": "a calculation that gave no result", "of": "the optical frequencies, with the atoms that move in each", "method": {"name": "lattice dynamics at Γ, starting from the crystal as relaxed in optB86b-vdW", "program": "VASP 6.6.1", "in_general": "The harmonic frequencies at the zone centre of the primitive cell are calculated in the ground state's own method and magnetic order, for a metal or an insulator. They leave out the longitudinal shift, anharmonicity and the rest of the zone, so they can't show that a crystal is stable. Against 15 or more crystals' measurements, r²SCAN's and HSE06's highest frequency was typically 2 or 3% off, more if soft. Our DFT code gives the force constants, or VASP the forces on displaced atoms, from which our own scripts take them. The scripts impose the crystal's symmetry and the acoustic sum rule, and find the modes."}, "notes": ["Its times may leave out other runs that it had begun."], "structure": {"cell": {"a": 3.808, "b": 3.898, "c": 11.595}, "sites": [["Ba", "2q", 0, 0, 0.3187], ["Y", "1a", 0, 0, 0], ["Cu", "1h", 0.5, 0.5, 0.5], ["Cu", "2t", 0.5, 0.5, 0.1475], ["O", "1d", 0.5, 0, 0.5], ["O", "2r", 0, 0.5, 0.1213], ["O", "2s", 0.5, 0, 0.1229], ["O", "2t", 0.5, 0.5, 0.3384]], "relaxed_in": "optB86b-vdW", "starting_structure": "a measured one from the Crystallography Open Database"}, "notes_on_the_results": {"notes": ["VASP's energy converged, but its forces still moved by over 0.0005 eV/Å between restarts, which our script counted as an unconverged SCF. That test of ours is probably too strict here."]}, "run_times": {"this_calculation": ["VASP, optB86b-vdW forces in one displaced cell for Γ phonons, 13 runs (13 atoms, 486 k-points): 5.0 to 12 min each on 16 vCPUs, summing to 1.7 h.", "VASP, optB86b-vdW forces in one displaced cell for Γ phonons, with its SCF unconverged (13 atoms, 486 k-points): 11 min on 16 vCPUs (AMD EPYC).", "Together these used 30 vCPU-hours."]}}